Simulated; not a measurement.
{"title": "HF breaking the Si–Si chain bond of (*Si)(*SiH)₂SiF, with H₂O as the proton's relay, on Si(110), with one H on each top Si atom", "sort": "cleavage of a chain bond", "process": "chemical etching, by neutral molecules or atoms in a vacuum, with no ions, light or solvent", "equation": "(*Si)(*SiH)₂SiF + HF(g) + H₂O(g) → (*Si)(*SiH)SiF₂ + *SiH₂ + H₂O(g)", "notation": "A star marks an atom that is bound to the rest of the solid, a dot a dangling bond, and (g) one molecule or atom in the gas.", "surface": "Si(110), with one H on each top Si atom. On the reacting Si atom, F took the place of H.", "molecules": ["HF, hydrogen fluoride", "H₂O, water"], "series": [{"series": "A molecule breaks one of a surface atom's bonds (the etchant: HF; the surface: Si(110), with one H on each top Si atom; the site: 1; the bond: to *SiH (a chain bond); the atom's end groups: F; the atom's bonds to the solid: 3)", "what_changes": "the proton's relay", "here": "H₂O"}, {"series": "A molecule breaks one of a surface atom's bonds (the etchant: HF; the proton's relay: H₂O; the surface: Si(110), with one H on each top Si atom; the site: 1; the atom's end groups: F; the atom's bonds to the solid: 3; the kind of bond: one to the solid)", "what_changes": "the bond", "here": "to *SiH (a chain bond)"}, {"series": "A molecule breaks one of a surface atom's bonds (the etchant: HF; the proton's relay: H₂O; the surface: Si(110), with one H on each top Si atom; the site: 1; the bond: to *SiH (a chain bond); the atom's bonds to the solid: 3)", "what_changes": "the atom's end groups", "here": "F"}, {"series": "A molecule breaks one of a surface atom's bonds (the etchant: HF; the proton's relay: H₂O; the atom's end groups: F; the atom's bonds to the solid: 3; the kind of bond: one to the solid)", "what_changes": "the surface and its site, and where an atom has unlike bonds the one that breaks", "here": "Si(110), with one H on each top Si atom; site 1; (*Si)(*SiH)₂SiF; bond to *SiH (a chain bond)"}, {"series": "A molecule breaks one of a surface atom's bonds (the etchant: HF; the proton's relay: H₂O; the surface: Si(110), with one H on each top Si atom; the site: 1; the atom's end groups at first: F; the kind of bond: one to the solid; the earlier steps' gas: HF)", "what_changes": "the number of earlier steps on that atom, and where an atom has unlike bonds the one that breaks", "here": "0, (*Si)(*SiH)₂SiF, bond to *SiH (a chain bond)"}], "method": {"slab": "The slab was cut from the bulk crystal, with 5 atomic layers and an H-capped back. The lowest layer and its H are held. For this record DFT relaxed all but the 24 held atoms of the slab's 84 (Si₆₀H₂₃F), in a periodic cell of 11.53 by 10.87 Å at 90° (1.25 nm²) that is 27.5 Å high. The cell's sides and the held atoms' places were set beforehand, with our DFT code, another plane-wave PAW code.", "dft": "Plane-wave PAW DFT in VASP 6.6.1, with a cutoff of 500 eV, a 2×2 mesh of k-points shifted from Γ by 0.5 and 0.5 of a step, Gaussian smearing of 0.01 eV and a dipole correction. Each gas is one molecule in a box, at the same cutoff. The PAW datasets are VASP's F_GW_new, H_GW, O_GW_new and Si, whose projectors are applied in real space on slabs. Structures were converged on r²SCAN+rVV10's own forces, to 0.03 eV/Å unless a doubt says otherwise, by our optimiser, in which a learned potential only chooses the next point. Each energy is then a single point from a fresh start, with its total moment held at a whole number. Where a closed shell on a slab had orbitals that polarise easily, or a narrow gap, a start with opposed moments was tried too, and a triplet if that won, if the gap was narrow or, in r²SCAN+rVV10, if one atom had filled and empty levels close together. A molecule with a small gap was tried at other total moments. Other methods began from r²SCAN+rVV10's moments, and on a slab kept an open shell's total. The lowest state is given, and that search can miss a lower one. The values in HSE06-D3(BJ), rev-vdW-DF2 and RPBE are such single points on r²SCAN+rVV10's structures, and not those methods' own minima or saddles. RPBE has no dispersion term, so can put a state that dispersion binds, as it does a large adsorbed molecule, far too high. Short launches in RPBE start each run, seed its spins, and print the charges of r²SCAN+rVV10's orbitals, which they then hold still. Their energies and forces, of which VASP can warn, aren't used. HSE06's exact exchange is on VASP's coarser grid (PRECFOCK = Fast), which by an estimate puts about 1% of such cases off by 0.02 to 0.05 eV, or over 10% of a small value.", "search": "Paths were searched with the potential PET-MAD (PET-MAD-S 1.6, learned from r²SCAN without spin), with D3(BJ) added. From 2 choices of reacting atoms it relaxed 161 poses with the bonds half made, tried to climb from 12 of them to saddles, and drove the bonds from 16 other starts, and found 5 paths, repeats included. 4 of the lowest paths were then tried in DFT. The record gives one that runs downhill from the gas if there is one, and otherwise the lowest, preferring those without side reactions. Each saddle has a negative curvature in DFT, and was followed down on both sides. A lower path, or another reaction altogether, may exist. Any barrier between the gas and the path's start wasn't searched for in DFT. Beside those counts, a second search from 29 new starts, with another learned potential, offered DFT two further paths. The lowest product was also sought by a second search, from new starts.", "clusters": "A value “on a cluster” is the slab's in HSE06-D3(BJ), plus the named method's less HSE06-D3(BJ)'s on H16F2OSi6, which is cut from each structure around the reacting atoms, with H on its 10 cut bonds. A gas is its own cluster. Those runs are PySCF's, all-electron and scalar-relativistic (X2C), with density fitting and no counterpoise correction. The functionals are in x2c-TZVPPall with added diffuse functions, and the VV10 and rVV10 terms are evaluated on densities that were converged without them. CCSD(T) is on restricted Hartree–Fock orbitals in x2c-TZVPPall, with a frozen core, and without the empty natural orbitals that MP2 and HSE06 hardly fill. MP2 adds those orbitals and the step to x2c-QZVPPall with diffuse functions, without extrapolating. Whatever the cluster leaves out, such as most of a molecule's binding by dispersion, stays the hybrid's. As a test of the cut, the change from r²SCAN+rVV10 to HSE06-D3(BJ) in the barrier differs by 0.02 eV between cluster and slab, or 1% of that value. In six steps of deposition, ωB97M-V's values on a cluster lay a mean 0.07 eV (6%) from its values on the whole slab in our DFT code, mostly binding more, and 0.19 eV (25%) for one adsorption.", "zero_point_terms": "They are harmonic, from the vibrations of 15 atoms at and around the reacting bonds, with all the others held. DFT's are from central differences of 0.03 Å, which soften the turning of an X–H, so that a free H₂'s or HF's reads up to about 200i cm⁻¹. "}, "known_errors": ["Where 17 saddles from the same search were set against experiments, mostly for small molecules on silicon and metals, r²SCAN+rVV10's energy from the gas was off by 0.38 eV on average (70% of their mean size), and too low in 16. Against seven measured activation energies of eliminations from silanes, halodisilanes and germanes in the gas, r²SCAN+rVV10 with zero-point terms was off by 0.18 eV on average (8%), and missed our mark on the changes between like reactions (0.28 eV off, or about 100% of their mean size). On those molecules ωB97M-V (7%) and CCSD(T) (5%) met our marks. The highest step of one atom's removal didn't predict the measured activation energies of eight whole etches of Si and SiO₂, and missed our mark. Three of those, all by halogens or their atoms, had a stage for which no path to a stable product was found, and the other five were off by 0.8 eV on average (about 80%). These checks, and any counts of repeated searches, are from calculations in our DFT code, another code. The quickest 26 of 28 steps that were searched afresh in both codes had the same sort of outcome, though in one a search found only a part of the path. Their r²SCAN+rVV10 barriers and other energies differed by a mean 0.018 eV (under 2%), and by at most 0.05 eV but for two reaction energies (0.13 and 0.28 eV), whose searches probably found different products. The other 2 weren't compared.", "In a random 44 steps with a whole barrier, a harder search from another seed moved that by a mean 0.04 eV (3%), and lowered no highest saddle by over 0.05 eV, but in two it found only a barrier 0.3 or 0.5 eV (5 or 48%) higher. Of eight with a partial or stray path, it lowered one by 1.05 eV (75% of those barriers' mean). Of 11 with no barrier, it gave a saddle in one. ", "Energies are electronic ones, extrapolated to no smearing, with no zero-point, thermal or entropy terms and no spin–orbit coupling. They hold for this slab and coverage, and the slab's size wasn't varied for this case."], "doubts": ["Some of these results are doubtful; see the notes after them."], "reacting_bonds": {"mechanism_searched": "The reacting Si atom gains F, and the Si atom from which it parts gains H. The proton goes by way of H₂O, which takes it and gives up one of its own.", "site_and_mechanism": "by a relay", "bonds_to_form": ["Si49–F85", "O87–H86", "Si58–H88"], "bonds_to_break": ["F85–H86", "O87–H88", "Si49–Si58"]}, "outcome": "One saddle was found on the path.", "values": [{"quantity": "barrier", "definition": "The energy of the saddle less that of the adsorbed complex. The path itself starts 0.04 eV above the latter, and no barrier between those two was calculated.", "eV": {"r²SCAN+rVV10": 1.75, "CCSD(T) on a cluster": 2.27, "HSE06-D3(BJ)": 2.07, "rev-vdW-DF2": 1.73, "RPBE": 2.16, "ωB97M-V on a cluster": 2.13}, "agreement": "The slab's 3 methods with dispersion span 0.34 eV, or 19% of r²SCAN+rVV10's value.", "zero_point_term_to_add_eV": {"r²SCAN+rVV10": -0.1}}, {"quantity": "saddle's energy from the gas", "definition": "The energy of the saddle less that of the reactants apart. It's negative where the saddle lies below the gas's level.", "eV": {"r²SCAN+rVV10": 0.91, "CCSD(T) on a cluster": 1.57, "HSE06-D3(BJ)": 1.3, "rev-vdW-DF2": 0.95, "RPBE": 1.78, "ωB97M-V on a cluster": 1.37}, "agreement": "The slab's 3 methods with dispersion agree on the sign, and span 0.39 eV, or 43% of r²SCAN+rVV10's value. RPBE, without dispersion, has the same sign as r²SCAN+rVV10.", "zero_point_term_to_add_eV": {"r²SCAN+rVV10": 0.06}}, {"quantity": "reverse barrier", "definition": "The energy of the saddle less that of the path's end.", "eV": {"r²SCAN+rVV10": 1.52, "CCSD(T) on a cluster": 2.09, "HSE06-D3(BJ)": 1.73, "rev-vdW-DF2": 1.41, "RPBE": 1.57, "ωB97M-V on a cluster": 1.99}, "agreement": "The slab's 3 methods with dispersion span 0.32 eV, or 21% of r²SCAN+rVV10's value.", "zero_point_term_to_add_eV": {"r²SCAN+rVV10": -0.03}}, {"quantity": "adsorption energy", "definition": "The energy of the adsorbed complex less that of the reactants apart. It's negative where the gas binds, before it reacts. Only places near the reacting sites were searched.", "eV": {"r²SCAN+rVV10": -0.84, "CCSD(T) on a cluster": -0.69, "HSE06-D3(BJ)": -0.77, "rev-vdW-DF2": -0.79, "RPBE": -0.38, "ωB97M-V on a cluster": -0.76}, "agreement": "The slab's 3 methods with dispersion agree on the sign, and span 0.07 eV, or 8% of r²SCAN+rVV10's value. RPBE, without dispersion, has the same sign as r²SCAN+rVV10.", "zero_point_term_to_add_eV": {"r²SCAN+rVV10": 0.16}}, {"quantity": "reaction energy", "definition": "The energy of the products apart less that of the reactants apart. It's negative where the step releases energy. The surface after was relaxed from this path's end, and may not be in its lowest form.", "eV": {"r²SCAN+rVV10": -0.42, "CCSD(T) on a cluster": -0.34, "HSE06-D3(BJ)": -0.24, "rev-vdW-DF2": -0.27, "RPBE": 0.26, "ωB97M-V on a cluster": -0.44}, "agreement": "The slab's 3 methods with dispersion agree on the sign, and span 0.18 eV, or 43% of r²SCAN+rVV10's value. RPBE, without dispersion, has the opposite sign to r²SCAN+rVV10.", "zero_point_term_to_add_eV": {"r²SCAN+rVV10": 0.04}}, {"quantity": "reaction energy before anything leaves", "definition": "The energy of the path's end less that of the reactants apart.", "eV": {"r²SCAN+rVV10": -0.61, "CCSD(T) on a cluster": -0.51, "HSE06-D3(BJ)": -0.43, "rev-vdW-DF2": -0.46, "RPBE": 0.21, "ωB97M-V on a cluster": -0.62}, "agreement": "The slab's 3 methods with dispersion agree on the sign, and span 0.18 eV, or 30% of r²SCAN+rVV10's value. RPBE, without dispersion, has the opposite sign to r²SCAN+rVV10.", "zero_point_term_to_add_eV": {"r²SCAN+rVV10": 0.09}}, {"quantity": "desorption energy of what leaves", "definition": "The energy of the products apart less that of the path's end. It includes the surface's relaxation afterwards, and no barrier to it was searched for.", "eV": {"r²SCAN+rVV10": 0.19, "CCSD(T) on a cluster": 0.18, "HSE06-D3(BJ)": 0.19, "rev-vdW-DF2": 0.19, "RPBE": 0.05, "ωB97M-V on a cluster": 0.18}, "agreement": "The slab's 3 methods with dispersion agree on the sign, and span 0.00 eV, or 0% of r²SCAN+rVV10's value. RPBE, without dispersion, has the same sign as r²SCAN+rVV10.", "zero_point_term_to_add_eV": {"r²SCAN+rVV10": -0.04}}], "rate_constants": {"about": "log₁₀ of rates in s⁻¹ over one saddle at one site, by harmonic transition-state theory. Each takes its method's energies, and r²SCAN+rVV10's quantum vibrations of the atoms that the zero-point terms cover, with those under 50 cm⁻¹ raised to that. The spread is that of the methods with dispersion. It isn't the whole error, since tunnelling, other paths, anharmonic motion and the other atoms' entropy are left out. None is given where a barrier is too low for the theory, or from a molecule that the method binds by under 3kT. They haven't been checked against measurements, and aren't rates of growth or etching.", "tables": [{"of": "From the adsorbed complex over the saddle. The molecule can desorb instead, so this doesn't rank gases by how readily they react.", "rates": [{"celsius": 25, "log10_per_second": {"r²SCAN+rVV10": -16.5, "CCSD(T) on a cluster": -25.3, "HSE06-D3(BJ)": -22.0, "rev-vdW-DF2": -16.2, "RPBE": -23.4, "ωB97M-V on a cluster": -22.9}, "spread_in_decades": 9.1}, {"celsius": 250, "log10_per_second": {"r²SCAN+rVV10": -4.7, "CCSD(T) on a cluster": -9.7, "HSE06-D3(BJ)": -7.8, "rev-vdW-DF2": -4.5, "RPBE": -8.6, "ωB97M-V on a cluster": -8.4}, "spread_in_decades": 5.2}, {"celsius": 600, "log10_per_second": {"r²SCAN+rVV10": 1.6, "CCSD(T) on a cluster": -1.4, "HSE06-D3(BJ)": -0.3, "rev-vdW-DF2": 1.7, "RPBE": null, "ωB97M-V on a cluster": -0.6}, "spread_in_decades": 3.1}]}, {"of": "Backwards from the path's end over the saddle. The molecule can desorb instead, so this doesn't rank gases by how readily they react.", "rates": [{"celsius": 25, "log10_per_second": {"r²SCAN+rVV10": -14.1, "CCSD(T) on a cluster": -23.7, "HSE06-D3(BJ)": -17.7, "rev-vdW-DF2": -12.2, "RPBE": null, "ωB97M-V on a cluster": -22.0}, "spread_in_decades": 11.5}, {"celsius": 250, "log10_per_second": {"r²SCAN+rVV10": -3.5, "CCSD(T) on a cluster": null, "HSE06-D3(BJ)": -5.5, "rev-vdW-DF2": -2.4, "RPBE": null, "ωB97M-V on a cluster": -8.0}}]}]}, "notes": ["A separate search over sites and conformers found no product of this equation alone that lies more than 0.05 eV below this path's."], "states": {"about": "All of these are r²SCAN+rVV10's, unless a key names another method. An atom's number is its place in the cell, and a bonded neighbour is any atom within about 1.3 times the sum of the covalent radii, which at a saddle can be a mere contact. Energies count from the surface before the step, with any arriving gas far away. An imaginary wavenumber is from DFT's curvature along a direction that the optimiser's model gave, so its size is roughly a lower limit. Stiff vibrations are the harmonic ones above 1300 cm⁻¹, of the atoms around the reacting bonds alone. A slab's gap and edges are those of the whole thin slab at its k-points, surface states and underside included, so they aren't the material's own. Those points omit Γ, so they can overstate even the slab's gap, and serve only to compare states. Where a molecule has no bound empty level, its LUMO is a state of its box. The dipole is the whole cell's, and is positive where its positive end is on top. Bader's charges are left out where their basins were doubtful, and on a slab with covalent bonds between like atoms, where their signs can mislead. Hirshfeld's are on another scale, and are usually several times smaller. ", "in_order": [{"state": "the surface before the step", "is": "a minimum", "lengths_Å": {"Si49–Si58": 2.34}, "stiff_vibrations_per_cm": [2147, 2149, 2153], "bonded_neighbours_Å": {"Si49": "F84 1.62, Si58 2.34, Si56 2.34, Si46 2.35", "Si58": "H81 1.49, Si51 2.34, Si49 2.34, Si40 2.35"}, "hirshfeld_charges_e": {"Si49": 0.18, "Si58": 0.06}, "gap_eV": {"r²SCAN+rVV10": 2.08, "HSE06-D3(BJ)": 2.51}, "band_edges_from_the_vacuum_eV": {"r²SCAN+rVV10": {"highest_filled": -5.45, "lowest_empty": -3.37}, "HSE06-D3(BJ)": {"highest_filled": -5.69, "lowest_empty": -3.18}}, "dipole_e_Å": -0.1}, {"state": "the first arriving gas", "is": "a molecule of HF", "lengths_Å": {"F85–H86": 0.92}, "stiff_vibrations_per_cm": [4055], "bonded_neighbours_Å": {"F85": "H86 0.92", "H86": "F85 0.92"}, "hirshfeld_charges_e": {"F85": -0.22, "H86": 0.22}, "homo_lumo_gap_eV": {"r²SCAN+rVV10": 9.72, "HSE06-D3(BJ)": 10.73}}, {"state": "the second arriving gas", "is": "a molecule of H₂O", "lengths_Å": {"O87–H88": 0.96}, "stiff_vibrations_per_cm": [1629, 3778, 3882], "bonded_neighbours_Å": {"O87": "H88 0.96, H89 0.96", "H88": "O87 0.96"}, "hirshfeld_charges_e": {"O87": -0.31, "H88": 0.15}, "homo_lumo_gap_eV": {"r²SCAN+rVV10": 7.19, "HSE06-D3(BJ)": 7.95}}, {"state": "the adsorbed complex", "is": "a minimum off the path, the lowest that was found with the gas whole, which may lie at another site", "energy_eV": -0.84, "lengths_Å": {"O87–H86": 1.6, "F85–H86": 0.96, "O87–H88": 0.96, "H89–F84": 1.84, "F85–Si51": 3.18}, "stiff_vibrations_per_cm": [1646, 2150, 2172, 2176, 3276, 3658, 3828], "bonded_neighbours_Å": {"Si51": "H74 1.49, Si60 2.34, Si58 2.35, Si48 2.35", "F84": "Si49 1.65", "F85": "H86 0.96", "H86": "F85 0.96", "O87": "H88 0.96, H89 0.97", "H88": "O87 0.96", "H89": "O87 0.97"}, "hirshfeld_charges_e": {"Si51": 0.07, "F84": -0.16, "F85": -0.24, "H86": 0.12, "O87": -0.22, "H88": 0.18, "H89": 0.13}, "gap_eV": {"r²SCAN+rVV10": 2.08, "HSE06-D3(BJ)": 2.51}, "dipole_e_Å": -0.23}, {"state": "the path's start", "is": "a minimum", "energy_eV": -0.8, "lengths_Å": {"Si49–F85": 3.28, "O87–H86": 1.6, "Si58–H88": 3.58, "F85–H86": 0.96, "O87–H88": 0.96, "Si49–Si58": 2.35}}, {"state": "the saddle", "is": "a saddle", "energy_eV": 0.91, "lengths_Å": {"Si49–F85": 1.72, "O87–H86": 0.98, "Si58–H88": 1.75, "F85–H86": 1.76, "O87–H88": 1.41, "Si49–Si58": 2.55}, "angles_deg": {"H86–F85–Si49": 100, "Si58–Si49–F85": 89, "F85–H86–O87": 132, "H88–O87–H86": 93, "O87–H88–Si58": 151, "Si49–Si58–H88": 53}, "imaginary_wavenumber_per_cm": 969, "stiff_vibrations_per_cm": [1592, 2148, 2156, 2168, 3475, 3640], "bonded_neighbours_Å": {"Si49": "F84 1.65, F85 1.72, Si56 2.34, Si46 2.54, Si58 2.55", "Si58": "H81 1.49, H88 1.75, Si51 2.35, Si40 2.40, Si49 2.55", "F85": "Si49 1.72", "H86": "O87 0.98", "O87": "H89 0.97, H86 0.98", "H88": "Si58 1.75"}, "hirshfeld_charges_e": {"Si49": 0.22, "Si58": 0.08, "F85": -0.21, "H86": 0.15, "O87": -0.15, "H88": 0.04}, "gap_eV": {"r²SCAN+rVV10": 1.8, "HSE06-D3(BJ)": 2.24}, "dipole_e_Å": 0.05}, {"state": "the path's end", "is": "a minimum", "energy_eV": -0.61, "lengths_Å": {"Si49–F85": 1.63, "O87–H86": 0.96, "Si58–H88": 1.51, "F85–H86": 1.99, "O87–H88": 4.95, "Si49–Si58": 3.18}, "stiff_vibrations_per_cm": [1633, 2069, 2154, 2181, 2197, 3749, 3860], "bonded_neighbours_Å": {"Si49": "F84 1.62, F85 1.63, H88 1.90, Si56 2.35, Si46 2.38", "Si58": "H81 1.49, H88 1.51, Si40 2.30, Si51 2.33", "F85": "Si49 1.63", "H86": "O87 0.96", "O87": "H89 0.96, H86 0.96", "H88": "Si58 1.51, Si49 1.90"}, "hirshfeld_charges_e": {"Si49": 0.3, "Si58": 0.14, "F85": -0.16, "H86": 0.12, "O87": -0.3, "H88": -0.09}, "gap_eV": {"r²SCAN+rVV10": 2.05, "HSE06-D3(BJ)": 2.49}, "dipole_e_Å": -0.07, "other_bonds_since_the_reactants": "Si49–H88 formed"}, {"state": "the surface after the step", "is": "a minimum", "lengths_Å": {"Si49–F85": 1.62, "Si58–H88": 1.5, "Si49–Si58": 3.17}, "stiff_vibrations_per_cm": [2077, 2154, 2171, 2199], "bonded_neighbours_Å": {"Si49": "F85 1.62, F84 1.62, Si56 2.35, Si46 2.38", "Si58": "H81 1.49, H88 1.50, Si40 2.30, Si51 2.33", "F85": "Si49 1.62", "H88": "Si58 1.50"}, "hirshfeld_charges_e": {"Si49": 0.3, "Si58": 0.14, "F85": -0.18, "H88": -0.09}, "gap_eV": {"r²SCAN+rVV10": 2.05, "HSE06-D3(BJ)": 2.49}, "band_edges_from_the_vacuum_eV": {"r²SCAN+rVV10": {"highest_filled": -5.5, "lowest_empty": -3.45}, "HSE06-D3(BJ)": {"highest_filled": -5.75, "lowest_empty": -3.26}}, "dipole_e_Å": -0.14}, {"state": "the leaving gas", "is": "a molecule of H₂O", "lengths_Å": {"O87–H86": 0.96}, "stiff_vibrations_per_cm": [1636, 3785, 3887], "bonded_neighbours_Å": {"H86": "O87 0.96", "O87": "H86 0.96, H89 0.96"}, "hirshfeld_charges_e": {"H86": 0.15, "O87": -0.31}, "homo_lumo_gap_eV": {"r²SCAN+rVV10": 7.19, "HSE06-D3(BJ)": 7.96}}]}, "structures": {"about": "Positions in Å of the reacting groups and the atoms that hold them, with the vacuum along +z. The minima and saddles are r²SCAN+rVV10's. The slab is periodic in its plane, so two bonded atoms may be printed a cell apart.", "the path's start": "Si40 7.68 6.79 12.95; Si46 5.76 2.73 12.95; Si49 5.76 4.12 14.85; Si51 9.61 4.09 14.85; Si56 3.83 5.44 14.90; Si58 7.70 5.45 14.87; H81 7.74 6.34 16.06; F84 5.79 3.07 16.11; F85 5.80 5.62 17.77; H86 6.46 4.98 18.02; O87 7.46 3.75 18.24; H88 8.39 3.88 18.02; H89 7.12 3.14 17.56", "the saddle": "Si40 7.64 6.72 12.97; Si46 5.79 2.88 13.10; Si49 5.60 4.15 15.28; Si51 9.75 4.06 14.80; Si56 3.77 5.54 14.85; Si58 7.81 5.39 14.96; H81 7.99 6.35 16.09; F84 5.45 2.63 15.90; F85 5.55 4.74 16.90; H86 6.80 3.71 17.62; O87 7.67 3.40 17.29; H88 7.52 4.03 16.03; H89 7.55 2.46 17.07", "the path's end": "Si40 7.78 6.93 12.83; Si46 5.72 2.65 13.04; Si49 5.33 3.70 15.14; Si51 9.58 4.11 14.85; Si56 3.78 5.46 14.93; Si58 7.82 5.63 14.73; H81 7.59 6.38 15.99; F84 4.38 2.64 15.92; F85 6.49 3.70 16.28; H86 7.57 2.87 17.73; O87 8.25 2.53 18.31; H88 6.52 4.98 14.37; H89 7.87 2.57 19.19"}, "notes_on_the_results": {"doubts": ["Another proposed path, which might be lower, came to nothing in DFT. It reacted in another way first."]}, "run_times": ["search for the step's paths with the learned potential PET-MAD and D3(BJ) (89 atoms): 3,010 s on 16 vCPUs (AMD EPYC).", "starts for a second search with the learned potential PET-MAD and D3(BJ) (89 atoms): 319 s on 8 vCPUs (AMD EPYC).", "searches for saddles and their ends with a learned potential, and not DFT (89 atoms): 117 s on one shared H100.", "single points on a second search's paths with the learned potential PET-MAD and D3(BJ) (89 atoms): 131 s on 4 vCPUs (AMD EPYC).", "search for the lowest product with the learned potential PET-MAD and D3(BJ), 2 runs (86 to 89 atoms): 248 to 261 s each on 16 vCPUs (AMD EPYC).", "first guesses at the step's saddles with the learned potential PET-MAD and D3(BJ) (86 atoms): 213 s on 16 vCPUs (AMD EPYC).", "relaxations with a learned potential, and not DFT (86 atoms): 43 s on one shared H100.", "checks of the proposed structures with the learned potential PET-MAD and D3(BJ) (86 atoms): 26 s on 8 vCPUs (AMD EPYC).", "single points of a molecule or a capped cluster in HSE06-D3(BJ), ωB97M-V, r²SCAN+rVV10, in a triple-zeta basis, in PySCF, 8 runs (2 to 25 atoms): 9 to 261 s each on 8 vCPUs (AMD EPYC).", "CCSD(T) of a molecule or a capped cluster in a triple-zeta basis, with MP2 in a quadruple-zeta one, in PySCF, 5 runs (20 to 25 atoms): 279 to 1,521 s each on 16 vCPUs (AMD EPYC, Intel Xeon).", "CCSD(T) of a molecule or a capped cluster in a triple-zeta basis, with MP2 in a quadruple-zeta one, in PySCF, 3 runs (2 to 3 atoms): 6 to 10 s each on 8 vCPUs (AMD EPYC)."]}